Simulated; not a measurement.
{"formula": "Zn5Al2S8", "space_group": "I-4m2", "property": "Seebeck coefficient against doping and temperature", "of": {"carriers": "electrons"}, "method": {"name": "Boltzmann equation at a constant relaxation time, on HSE06's bands with spin–orbit coupling, as our own script fitted them to its levels and r²SCAN's", "program": "The DFT code and BoltzTraP2 26.3.1", "known_error": "In our only tests with gaps over 1 eV in r²SCAN, on three oxides and TiCoSb, whose gaps reach 2.2 eV, it fell short of all 14 measured coefficients, typically by a third."}, "notes": ["BoltzTraP2 interpolated the bands from 106 k-points that symmetry leaves distinct, and misses further points near the edges by about 2 meV.", "Each mass is that of one parabolic band with as many electrons and the same conductivity or Seebeck coefficient.", "The values without an axis are for grains of all orientations side by side.", "While one sign of carrier conducts, the coefficient depends on how the relaxation time changes with energy, and not on its length. The second set of values has scattering in proportion to the density of states, which in doped crystals missed measurements by more, nearly always falling short, and sometimes had the wrong sign.", "Doping only moves the Fermi level in the static crystal's bands, which is crude at 10²¹ per cm³. Phonon drag and polarons are left out, and whether the crystal can be so doped or so heated isn't calculated.", "The remaining notes are on the crystal's structure and ground state.", "The gap in r²SCAN is typically 20 to 30% too narrow, by our tests."], "caution": "Some of these results are doubtful; see the notes after them.", "structure": {"cell": {"a": 7.563, "c": 10.525}, "sites": [["Zn", "2a", 0, 0, 0], ["Zn", "8h", 0.2377, 0.7377, 0.25], ["Al", "4f", 0, 0.5, 0.0085], ["S", "8i", 0.2446, 0, 0.6147], ["S", "8i", 0.2554, 0, 0.1247]], "relaxed_in": "r²SCAN", "starting_structure": "a calculated one, made by putting other elements into a structure from the Materials Project or the Crystallography Open Database and relaxing it with the learned potential PET-OMat"}, "values": {"net_doping_per_cm3": [1e+18, 1e+19, 1e+20, 1e+21], "seebeck_coefficient_microvolt_per_K": {"300 K": [-308, -132, -38, null], "600 K": [-400, -211, -85, null], "900 K": [-467, -276, -135, null]}, "seebeck_coefficient_with_scattering_by_density_of_states_microvolt_per_K": {"300 K": [-259, -94, -3, null], "600 K": [-345, -159, -15, null], "900 K": [-395, -203, -38, null]}, "seebeck_coefficient_by_axis_microvolt_per_K": {"a": {"300 K": [-309, -132, -39, null], "600 K": [-401, -212, -86, null], "900 K": [-468, -276, -135, null]}, "c": {"300 K": [-308, -131, -36, null], "600 K": [-398, -209, -83, null], "900 K": [-465, -273, -136, null]}}, "conductivity_over_relaxation_time_1e18_per_ohm_m_s": {"300 K": [0.12, 1.1, 9.5, null], "600 K": [0.11, 1.1, 9.1, null], "900 K": [0.1, 1.0, 8.6, null]}, "conductivity_over_relaxation_time_by_axis_1e18_per_ohm_m_s": {"a": {"300 K": [0.12, 1.2, 10, null], "600 K": [0.11, 1.1, 9.7, null], "900 K": [0.11, 1.0, 9.0, null]}, "c": {"300 K": [0.11, 1.0, 8.4, null], "600 K": [0.1, 0.99, 8.1, null], "900 K": [0.093, 0.91, 7.6, null]}}, "fermi_level_above_the_conduction_band_bottom_eV": {"300 K": [-0.02, 0.06, 0.3, null], "600 K": [-0.11, 0.03, 0.28, null], "900 K": [-0.22, -0.03, 0.24, null]}, "conductivity_mass_in_electron_masses": {"300 K": [0.24, 0.25, 0.3, null], "600 K": [0.26, 0.26, 0.31, null], "900 K": [0.28, 0.28, 0.33, null]}, "seebeck_mass_in_electron_masses": {"300 K": [0.23, 0.24, 0.28, null], "600 K": [0.24, 0.25, 0.32, null], "900 K": [0.27, 0.28, 0.38, null]}, "highest_power_factor_over_relaxation_time_1e10_W_per_m_K2_s": {"300 K": 4.1, "600 K": 15, "900 K": 32}, "doping_at_that_power_factor_per_cm3": {"300 K": 4e+20, "600 K": 4e+20, "900 K": 5e+20}, "seebeck_coefficient_at_that_power_factor_microvolt_per_K": {"300 K": -39, "600 K": -73, "900 K": -102}, "with_a_coefficient_of_at_least_100_microvolt_per_K": {"highest_power_factor_over_relaxation_time_1e10_W_per_m_K2_s": {"300 K": 2.0, "600 K": 5.8}, "doping_at_that_power_factor_per_cm3": {"300 K": 9e+18, "600 K": 6e+19}, "seebeck_coefficient_at_that_power_factor_microvolt_per_K": {"300 K": -137, "600 K": -101}}, "gap_of_these_bands_eV": 3.53}, "ground_state": {"method": "r²SCAN", "program": "dft", "energy_above_hull_meV_per_atom": 28, "magnetic_order": "none"}, "notes_on_the_results": {"notes": ["The bands are r²SCAN's, corrected by a fit to HSE06's own levels at 35 k-points. Near the edges the fit misses a point that is left out of it by about 2 meV, on average.", "The bands have a gap of 3.53 eV, against a gap of 2.94 eV in r²SCAN with spin–orbit coupling.", "Within 0.3 eV of their bottom, the conduction bands have minima at Γ (one valley).", "A null Seebeck coefficient at one doping is where the Fermi level would lie over 0.5 eV beyond the gap, which wasn't calculated.", "The highest power factor is sought among the dopings of 10¹⁷ to 10²¹ per cm³ that give the coefficient the carriers' own sign, and leave the Fermi level within 0.5 eV of the gap. At 300, 600 and 900 K it is still rising at one of those limits. At 300 and 600 K its coefficient is under 100 μV/K in size, so the carriers' own conduction of heat would leave a poor thermoelectric."]}, "run_times": {"this_property": ["r²SCAN+SOC single point with band energies, 5 runs (15 atoms, 3×3×3 k-mesh): from 14 s (bands at 18 k-points) to 59 s (bands at 69 k-points) on 16 vCPUs (Intel Xeon), summing to 2.5 min.", "r²SCAN+SOC single point with band energies (15 atoms, 3×3×3 k-mesh, bands at 2 k-points): 24 s on 4 vCPUs (Intel Xeon).", "Gaussian-process model of a hybrid's correction to the bands, 3 runs: 1 to 2 s each on 4 vCPUs (Intel Xeon), summing to 4 s.", "HSE06+SOC single point with band energies, 2 runs (15 atoms, 16 k-points, light settings): 3.7 min (bands at 12 k-points) and 5.1 min (bands at 18 k-points) on 16 vCPUs (Intel Xeon).", "BoltzTraP2, band interpolation and Boltzmann transport (15 atoms, 30 bands, 106 irreducible k-points): 7 s on 4 vCPUs (Intel Xeon).", "BoltzTraP2, band interpolation and search for valleys (15 atoms, 30 bands, 106 irreducible k-points): 4 s on 4 vCPUs (Intel Xeon).", "Together these used 3.1 vCPU-hours."]}}